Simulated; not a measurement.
{"formula": "CuPd4Se8", "space_group": "R-3m", "property": "plasma frequency and Fermi velocity", "method": {"name": "r²SCAN", "program": "The DFT code and BoltzTraP2 26.3.1", "known_error": "In our tests on 28 metals, its plasma frequencies missed the measured ones by 13% in the median and were mostly too high, most of all in the magnets Fe and FeSn, at 1.7 and 2.6 times the measured."}, "notes": ["BoltzTraP2 interpolated the bands from 580 irreducible k-points. The sums over the Fermi surface are at 300 K, without spin–orbit coupling. The plasma frequency is Drude's, unscreened. All electrons are taken to have one mean free path λ, which isn't calculated. Correlations that make electrons heavier are left out."], "structure": {"cell": {"a": 7.382, "c": 17.778}, "sites": [["Cu", "3a", 0, 0, 0], ["Pd", "3b", 0, 0, 0.5], ["Pd", "9d", 0.5, 0, 0.5], ["Se", "6c", 0, 0, 0.242], ["Se", "18h", 0.1602, 0.8398, 0.0893]], "relaxed_in": "r²SCAN", "starting_structure": "a calculated one from the Alexandria database"}, "values": {"plasma_frequency_eV": 3.02, "rms_fermi_velocity_1e5_m_per_s": 5.11, "resistivity_times_mean_free_path_1e-16_ohm_m2": 29.8, "lowest_plasma_frequency_eV": 2.69, "highest_plasma_frequency_eV": 3.18, "resistivity_times_mean_free_path_along_best_axis_1e-16_ohm_m2": 27.2, "resistivity_times_mean_free_path_along_worst_axis_1e-16_ohm_m2": 37.1}, "ground_state": {"method": "r²SCAN", "program": "dft", "energy_above_hull_meV_per_atom": 52, "magnetic_order": "none"}, "notes_on_the_results": {"notes": ["The plasma frequency is 3.18 eV in the ab plane and 2.69 along c, with a root mean square of 3.02. On their own k-mesh, these sums have 0.29 states per eV and atom at the Fermi level.", "The resistivity times λ is 27.2 × 10⁻¹⁶ Ω m² in the ab plane and 37.1 along c, with a harmonic mean of 29.8."]}, "run_times": {"this_property": ["r²SCAN single point with band energies, 7 runs (13 atoms, 196 k-points): from 15 s (bands at 44 k-points) to 78 s (bands at 320 k-points) on 16 vCPUs (Intel Xeon), summing to 5.5 min.", "BoltzTraP2, band interpolation and Boltzmann transport, 4 runs (13 atoms, 6 bands): from 4 s (44 irreducible k-points) to 4 s (580 irreducible k-points) on 4 vCPUs (AMD EPYC), summing to 16 s.", "Together these used 90 vCPU-minutes."]}}